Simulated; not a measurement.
{"formula": "V3S", "space_group": "P4_2/nbc", "property": "dilute substitutional solute", "of": {"solute": "Al"}, "method": {"name": "r²SCAN supercell, relaxed in a fixed cell and corrected for its strain", "program": "dft", "known_error": "In pure non-magnetic metals, plain r²SCAN missed 22 measured heats of solution by 0.13 eV on average and up to 0.5, 32 changes of volume by 0.6 Å³ and up to 3.8, with transition metals' the worst, and 18 bindings with a vacancy by 0.07 eV and up to 0.2, and all three heats at saturation were 0.3 to 0.7 eV too high; no compound was checked."}, "notes": ["One atom of Al took the place of one of S or V in a supercell of 96 atoms that repeats every 9.3 Å, and the atoms were relaxed in the fixed cell. Each of four unlike sites was calculated.", "An element's sites are numbered in the order in which the structure lists them."], "values": {"replaces": "S", "heat_of_solution_from_its_element_eV": -0.34, "chemical_potential_of_the_replaced_atom_for_that_heat_from_its_element_eV": -2.64, "heat_of_solution_at_saturation_eV": 0.77, "change_of_volume_Å3_per_solute_atom": 6.3}, "structure": {"origin_choice": 2, "cell": {"a": 9.277, "c": 4.624}, "sites": [["V", "8h", 0.6026, 0.25, 0], ["V", "8j", 0.0471, 0.0471, 0.25], ["V", "8j", 0.6603, 0.6603, 0.25], ["S", "8i", 0.541, 0.25, 0.5]], "relaxed_in": "r²SCAN", "starting_structure": "a calculated one from the Materials Project"}, "ground_state": {"method": "r²SCAN", "program": "dft", "energy_above_hull_meV_per_atom": 32, "magnetic_order": "none"}, "notes_on_the_results": {"notes": ["Its heat of solution on S is −0.34 eV, counted from fcc Al (space group Fm-3m), so dissolving it gives off heat. By these energies the host lies above a mixture of other phases, and so can't grow in equilibrium. The conditions that those would set stand in for its growth, with a chemical potential, counted from the element at 0 K, of −2.64 eV for S. The heat would be 0.57 eV on V2, 0.65 eV on V3 and 1.68 eV on V1. At saturation the heat on S is 0.77 eV, with chemical potentials, counted from the elements at 0 K, of −1.11 eV for Al and −2.64 eV for S, in equilibrium with elemental V, solid VS from the Materials Project and solid V₃Al from our own calculations. That heat depends on how stable solid V₃Al really is, for which only a predicted structure was used. The higher the heat at saturation, the less dissolves. The host lies 32 meV per atom above its competing phases of other formulas, and is taken as level with them for the chemical potentials, which is a convention: setting them by the host and some of those phases could move a heat by many times that much.", "With the Al on S, relaxing moves the nearest atoms: 8 V by 0.09 Å outwards on average. The Al ends 0.05 Å off the site, and as nearest neighbours has 10 V at 2.44 to 2.92 Å. By the cell's stress and the host's bulk modulus, each atom of Al would swell the crystal by 6.3 Å³, or 50% of a mean atom's volume. For the fixed cell's strain, 0.01 eV has been taken off its energy there. This state has no moments, and no run started with one on the solute.", "On V2 the Al would change the volume by +1.9 Å³, and has 2 S at 2.45 Å and 9 V at 2.65 to 2.83 Å. On V3 it would change the volume by +2.3 Å³, and has 12 V at 2.46 to 2.89 Å and 2 S at 2.47 Å. On V1 it would change the volume by +3.3 Å³, and has 4 S at 2.46 to 2.53 Å and 5 V at 2.62 to 2.73 Å.", "No site between the atoms was calculated. Each cell was relaxed again after the Al had been pushed 0.3 Å off its place, so that no symmetry could hold it. That gained no more than 0.02 eV. A lower form may still have been missed. Zero-point motion and the entropy of vibrations are left out."]}, "run_times": {"this_property": ["Choice of a supercell: 3 s on 16 vCPUs (AMD EPYC).", "r²SCAN single point (32 atoms, 450 k-points): 31 s on 16 vCPUs (AMD EPYC).", "r²SCAN single point, 10 runs: from 27 s (32 atoms, 450 k-points) to 6.5 min (96 atoms, 150 k-points) on 16 vCPUs (AMD EPYC), summing to 34 min.", "r²SCAN relaxation in a fixed cell, 12 runs (96 atoms, 18 k-points): from 85 s (4 steps) to 3.4 min (8 steps) on 16 vCPUs (AMD EPYC), summing to 25 min.", "Together these used 16 vCPU-hours.", "Its runs, timed or not, include those on the perfect crystal, but not any shared ones behind its elements' energies and its competing phases."]}}